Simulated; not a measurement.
{"formula": "Ca3CrN4", "space_group": "Pbca", "property": "band gap", "method": {"name": "HSE06, without phonons or spin–orbit coupling, but for the values that name the coupling", "program": "dft", "known_error": "In our tests on eight compounds of Cr, Fe, Co or Ni without moments, HSE06's gap was always wider than the measured one, by 0.5 to 2.3 eV, about as much as it lay above plain r²SCAN's."}, "structure": {"cell": {"a": 8.981, "b": 10.711, "c": 9.741}, "sites": [["Ca", "8c", 0.0259, 0.1042, 0.1275], ["Ca", "8c", 0.132, 0.6424, 0.0255], ["Ca", "8c", 0.1962, 0.1146, 0.7105], ["Cr", "8c", 0.1915, 0.1119, 0.3991], ["N", "8c", 0.0592, 0.0054, 0.3415], ["N", "8c", 0.1117, 0.2246, 0.5004], ["N", "8c", 0.1859, 0.5305, 0.5042], ["N", "8c", 0.2137, 0.6775, 0.2628]], "relaxed_in": "r²SCAN", "starting_structure": "a guess, made by putting other elements into another crystal's structure, and relaxing or resizing it with learned potentials"}, "values": {"band_gap_eV": 2.65, "gap_type": "direct", "valence_top_at": "Γ", "conduction_bottom_at": "Γ", "least_direct_gap_eV": 2.65, "band_gap_with_spin_orbit_eV": 2.65}, "ground_state": {"method": "r²SCAN", "program": "dft", "energy_above_hull_meV_per_atom": 0, "band_gap_eV": 1.89, "magnetic_order": "none"}, "notes_on_the_results": {"notes": ["Spin–orbit coupling doesn't change the gap in r²SCAN on this structure, and so is taken not to change HSE06's."]}, "run_times": {"this_property": ["HSE06 single point with band energies (64 atoms, 8 k-points, bands at 4 k-points): 2.1 min on 32 vCPUs (Intel Xeon).", "r²SCAN+SOC single point with band energies (64 atoms, 3×3×3 k-mesh, with a search for the band edges over many further k-points): 3.1 min on 16 vCPUs (Intel Xeon).", "Together these used 2.0 vCPU-hours.", "Of these, the runs added for a study of the band edges with spin–orbit coupling (methods run: r²SCAN+SOC) used 50 vCPU-minutes.", "A calculation may also rest on runs that weren't added for it."]}}